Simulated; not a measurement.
{"material": "monolayer TiS₃ on NiSi₂(111)", "family": "contacts to monolayer semiconductors", "design": {"channel": "TiS3", "contact": "NiSi2", "face": null}, "system": "monolayer TiS₃ on NiSi₂(111)", "channel": "TiS₃", "contact": "NiSi₂", "contact_structure": "fluorite", "contact_face": "(111)", "method": "One unstrained sheet on a slab of the contact, relaxed in r²SCAN+rVV10 by our DFT code, with 0.1 eV of Gaussian smearing, from a structure that the learned potential PET-MAD had chosen and relaxed. The Fermi level and the electrostatic potential are from r²SCAN+rVV10 single points in our DFT code. The work of separation is from r²SCAN+rVV10 single points on the whole and its two parts, in our DFT code. The free sheet's HSE06 band edges, from our DFT code, with corrections for spin–orbit coupling and the k-mesh from r²SCAN+rVV10 in VASP 6.6.1 (our patched build), are placed by the electrostatic potential at the sheet's innermost atoms. The values are the cells' weighted mean. The sheet can shift the work function even of this contact's underside, so that is taken from a single point on each bare slab, with the contact's atoms left in place, in r²SCAN+rVV10 in our DFT code. The change in the vacuum level is counted from that bare underside too, so it includes any change that the sheet makes by moving the contact's top atoms.", "check_against_measurements": {"summary": "Against published spectra of 18 monolayers on clean conductors (such as those of Bruix et al.), hole barriers were 0.20 eV off (root mean square, and 0.64 at worst), and the change from one channel to another 0.13 eV off, while three monolayer transistors' electron barriers (Xing et al. and Liu et al.) were 0.16 to 0.63 eV under the calculated ones. The change from one contact to another is much less sure: in those spectra it was 0.23 eV off, no better than predicting no change (0.20), and in devices, mostly of thicker flakes that were calculated as one sheet, it was 0.34 eV off against 0.42, a gain that rests on one laboratory's series, with only 5 of 14 large calculated changes measured at half their size or more. One more measured contact gave no result, as its relaxation didn't settle. A later comparison, with one spectrum each of MoSSe, WSSe, PtTe₂, phosphorene, arsenene and PbI₂ (such as that of Sakano et al.), was worse: their hole barriers were 0.38 eV off (0.73 for phosphorene), and a change of channel 0.41 eV, against 0.73 for predicting none. Beyond those, only the dichalcogenides of Mo and W, PtSe₂, InSe and GaSe were compared. The other properties, the metallic compounds and most of the other contacts weren't.", "properties": {"electron barrier": {"bar": "missed, with an error of 0.23 eV in a change of contact in spectra, against 0.20 for predicting no change, though it met the bar in devices and, over all the spectra, for a change of channel", "least_change_taken_as_resolved": "0.45 eV"}, "hole barrier": {"bar": "missed, with an error of 0.23 eV in a change of contact in spectra, against 0.20 for predicting no change, though it met the bar in devices and, over all the spectra, for a change of channel", "least_change_taken_as_resolved": "0.45 eV"}}, "failed": {"a barrier's change between two contacts, against spectra": "an error in a change of 0.23 eV, against a bar of 0.40 and 0.20 for predicting no change, though it beat that against devices"}}, "limits": "This is an ideal, clean and static contact to an undoped sheet, unlike a metal that is evaporated straight onto one. The free sheet's edges are moved rigidly, which leaves out the contact's screening of the gap and the mixing of their states. Barriers read from transistors can be far lower. Only pure Fe, Co and Ni have spin, and no charge density wave is looked for, though a contact's free top layer can relax into one. A thin slab's work function and the change in its vacuum level swing with its thickness, and the sheet can settle differently on each slab. Here the two slabs' changes are 0.10 eV apart (2.0% of the work function).", "caution": "Some of these results are doubtful; see the notes after them.", "definitions": "The electron barrier is the sheet's conduction edge less the Fermi level, and the hole barrier the Fermi level less its valence edge. The spacing is between the two facing planes of atoms. The work of separation parts the two without letting either relax.", "free_sheet": {"structure": "ZrSe₃ type", "lattice_A": [3.401, 5.006], "ionisation_energy_eV": 5.817, "electron_affinity_eV": 4.702}, "values": {"electron_barrier_eV": 0.303, "hole_barrier_eV": 0.813, "work_function_of_slab_underside_eV": 4.719, "vacuum_level_change_on_adding_sheet_eV": 0.354, "rigid_work_of_separation_J_per_m2": 1.535, "spacing_between_outer_planes_A": 2.279}, "cells": [{"contact_thickness": "9 planes", "contact_strains": [0.0332, -0.0122], "area_A2": 102.15, "weight": 0.5, "values": {"electron_barrier_eV": 0.324, "hole_barrier_eV": 0.791, "work_function_of_slab_underside_eV": 4.692, "vacuum_level_change_on_adding_sheet_eV": 0.403, "rigid_work_of_separation_J_per_m2": 1.53, "spacing_between_outer_planes_A": 2.289}, "largest_force_eV_per_A": 0.005, "structure_from_learned_potential": {"cell_A": [[6.802, 0.0, 0.0], [0.0, 15.018, 0.0], [0.0, 0.0, 30.06]], "symbols": ["Ti", "Ti", "S", "S", "S", "S", "S", "S", "Ti", "Ti", "S", "S", "S", "S", "S", "S", "Ti", "Ti", "S", "S", "S", "S", "S", "S", "Ti", "Ti", "S", "S", "S", "S", "S", "S", "Ti", "Ti", "S", "S", "S", "S", "S", "S", "Ti", "Ti", "S", "S", "S", "S", "S", "S", "Si", "Si", "Si", "Si", "Si", "Si", "Si", "Si", "Ni", "Ni", "Ni", "Ni", "Ni", "Ni", "Ni", "Ni", "Si", "Si", "Si", "Si", "Si", "Si", "Si", "Si", "Si", "Si", "Si", "Si", "Si", "Si", "Si", "Si", "Ni", "Ni", "Ni", "Ni", "Ni", "Ni", "Ni", "Ni", "Si", "Si", "Si", "Si", "Si", "Si", "Si", "Si", "Si", "Si", "Si", "Si", "Si", "Si", "Si", "Si", "Ni", "Ni", "Ni", "Ni", "Ni", "Ni", "Ni", "Ni", "Si", "Si", "Si", "Si", "Si", "Si", "Si", "Si"], "positions_A": [[-0.512, 0.311, 21.44], [1.173, 2.816, 18.805], [-0.517, 1.757, 17.392], [1.178, 1.333, 22.934], [-0.426, 3.777, 17.014], [1.199, 4.268, 22.93], [-0.512, 2.848, 20.541], [1.223, 0.284, 19.653], [-0.508, 5.317, 21.479], [1.19, 7.816, 18.796], [-0.191, 7.0, 16.754], [1.196, 6.303, 22.968], [-0.651, 8.87, 17.523], [1.177, 9.318, 23.06], [-0.494, 7.786, 20.61], [1.166, 5.334, 19.641], [-0.53, 10.305, 21.559], [1.093, 12.785, 18.992], [-0.534, 11.788, 17.217], [1.168, 11.357, 23.029], [-0.348, 13.817, 17.371], [1.181, 14.315, 22.945], [-0.586, 12.779, 20.642], [1.188, 10.313, 19.761], [2.894, 0.305, 21.476], [4.576, 2.81, 18.801], [2.985, 1.848, 17.011], [4.599, 1.345, 22.931], [2.877, 3.866, 17.394], [4.582, 4.283, 22.935], [2.89, 2.773, 20.541], [4.568, 0.292, 19.639], [2.887, 5.309, 21.444], [4.488, 7.852, 19.005], [3.064, 6.818, 17.37], [4.576, 6.318, 22.95], [2.863, 8.844, 17.227], [4.571, 9.283, 23.03], [2.813, 7.858, 20.65], [4.623, 5.34, 19.658], [2.872, 10.338, 21.559], [4.591, 12.821, 18.795], [2.754, 11.758, 17.524], [4.574, 11.322, 23.058], [3.195, 13.638, 16.764], [4.602, 14.329, 22.961], [2.905, 12.853, 20.606], [4.589, 10.329, 19.761], [3.372, 1.881, 14.654], [-0.026, -0.012, 14.62], [3.377, 5.654, 14.62], [-0.029, 3.756, 14.655], [3.365, 9.367, 14.682], [-0.002, 7.487, 14.586], [3.397, 13.17, 14.591], [-0.036, 11.291, 14.683], [1.138, 5.604, 13.854], [4.528, 3.75, 13.87], [1.102, 9.386, 13.89], [4.531, 7.528, 13.844], [1.129, 13.126, 13.844], [4.503, 11.27, 13.89], [1.126, 1.886, 13.87], [4.536, 15.049, 13.854], [2.308, 3.756, 13.171], [5.708, 1.882, 13.171], [2.296, 7.509, 13.185], [5.675, 5.63, 13.19], [2.272, 11.237, 13.183], [5.671, 9.42, 13.183], [2.272, 0.008, 13.19], [5.696, 13.148, 13.186], [4.535, 0.0, 11.575], [1.134, 13.141, 11.575], [4.535, 3.754, 11.575], [1.134, 1.877, 11.575], [4.535, 7.509, 11.575], [1.134, 5.632, 11.575], [4.535, 11.264, 11.575], [1.134, 9.386, 11.575], [2.267, 3.754, 10.818], [5.668, 1.877, 10.818], [2.267, 7.509, 10.818], [5.668, 5.632, 10.818], [2.267, 11.264, 10.818], [5.668, 9.386, 10.818], [2.267, 0.0, 10.818], [5.668, 13.141, 10.818], [3.401, 1.877, 10.05], [0.0, 0.0, 10.05], [3.401, 5.632, 10.05], [0.0, 3.754, 10.05], [3.401, 9.386, 10.05], [0.0, 7.509, 10.05], [3.401, 13.141, 10.05], [0.0, 11.264, 10.05], [5.668, 13.141, 8.452], [2.267, 11.264, 8.452], [5.668, 1.877, 8.452], [2.267, 0.0, 8.452], [5.668, 5.632, 8.452], [2.267, 3.754, 8.452], [5.668, 9.386, 8.452], [2.267, 7.509, 8.452], [3.401, 1.877, 7.748], [0.0, 0.0, 7.748], [3.401, 5.632, 7.748], [0.0, 3.754, 7.748], [3.401, 9.386, 7.748], [0.0, 7.509, 7.748], [3.401, 13.141, 7.748], [0.0, 11.264, 7.748], [4.535, 0.0, 7.0], [1.134, 13.141, 7.0], [4.535, 3.754, 7.0], [1.134, 1.877, 7.0], [4.535, 7.509, 7.0], [1.134, 5.632, 7.0], [4.535, 11.264, 7.0], [1.134, 9.386, 7.0]]}, "structure_after_dft": {"cell_A": [[6.802, 0.0, 0.0], [0.0, 15.018, 0.0], [0.0, 0.0, 30.06]], "symbols": ["Ti", "Ti", "S", "S", "S", "S", "S", "S", "Ti", "Ti", "S", "S", "S", "S", "S", "S", "Ti", "Ti", "S", "S", "S", "S", "S", "S", "Ti", "Ti", "S", "S", "S", "S", "S", "S", "Ti", "Ti", "S", "S", "S", "S", "S", "S", "Ti", "Ti", "S", "S", "S", "S", "S", "S", "Si", "Si", "Si", "Si", "Si", "Si", "Si", "Si", "Ni", "Ni", "Ni", "Ni", "Ni", "Ni", "Ni", "Ni", "Si", "Si", "Si", "Si", "Si", "Si", "Si", "Si", "Si", "Si", "Si", "Si", "Si", "Si", "Si", "Si", "Ni", "Ni", "Ni", "Ni", "Ni", "Ni", "Ni", "Ni", "Si", "Si", "Si", "Si", "Si", "Si", "Si", "Si", "Si", "Si", "Si", "Si", "Si", "Si", "Si", "Si", "Ni", "Ni", "Ni", "Ni", "Ni", "Ni", "Ni", "Ni", "Si", "Si", "Si", "Si", "Si", "Si", "Si", "Si"], "positions_A": [[-0.291, 0.302, 21.22], [1.388, 2.815, 18.651], [-0.312, 1.766, 17.24], [1.398, 1.301, 22.756], [-0.273, 3.867, 17.086], [1.419, 4.344, 22.755], [-0.3, 2.842, 20.403], [1.432, 0.317, 19.481], [-0.289, 5.342, 21.258], [1.388, 7.91, 18.45], [-0.26, 6.696, 17.014], [1.422, 6.38, 22.725], [-0.315, 9.226, 17.146], [1.406, 9.315, 22.749], [-0.283, 7.847, 20.271], [1.389, 5.33, 19.48], [-0.294, 10.331, 21.253], [1.428, 12.746, 18.474], [-0.276, 11.404, 17.123], [1.406, 11.355, 22.74], [-0.249, 14.036, 17.093], [1.403, 14.283, 22.722], [-0.296, 12.814, 20.251], [1.406, 10.328, 19.5], [3.112, 0.304, 21.258], [4.79, 2.833, 18.651], [3.129, 1.779, 17.087], [4.82, 1.302, 22.755], [3.089, 3.88, 17.239], [4.799, 4.345, 22.756], [3.101, 2.804, 20.403], [4.791, 0.317, 19.48], [3.11, 5.344, 21.22], [4.828, 7.917, 18.474], [3.151, 6.628, 17.094], [4.804, 6.381, 22.722], [3.125, 9.259, 17.122], [4.808, 9.309, 22.74], [3.106, 7.85, 20.252], [4.833, 5.33, 19.482], [3.107, 10.332, 21.254], [4.789, 12.753, 18.449], [3.086, 11.437, 17.145], [4.807, 11.348, 22.749], [3.14, 13.966, 17.013], [4.823, 14.284, 22.724], [3.118, 12.817, 20.27], [4.807, 10.335, 19.5], [3.333, 1.858, 14.757], [-0.115, -0.118, 14.892], [3.285, 5.752, 14.892], [-0.068, 3.777, 14.756], [3.32, 9.365, 14.796], [-0.111, 7.473, 14.868], [3.29, 13.18, 14.869], [-0.081, 11.289, 14.796], [1.085, 5.626, 13.986], [4.46, 3.792, 14.026], [1.063, 9.368, 14.014], [4.484, 7.54, 13.974], [1.082, 13.113, 13.974], [4.464, 11.285, 14.014], [1.058, 1.843, 14.026], [4.486, 15.027, 13.986], [2.239, 3.752, 13.359], [5.64, 1.882, 13.359], [2.24, 7.507, 13.351], [5.642, 5.658, 13.359], [2.243, 11.247, 13.352], [5.644, 9.406, 13.353], [2.24, -0.023, 13.359], [5.641, 13.146, 13.351], [4.535, 0.0, 11.747], [1.134, 13.141, 11.747], [4.535, 3.754, 11.747], [1.134, 1.877, 11.747], [4.535, 7.509, 11.747], [1.134, 5.632, 11.747], [4.535, 11.264, 11.747], [1.134, 9.386, 11.747], [2.267, 3.754, 10.946], [5.668, 1.877, 10.946], [2.267, 7.509, 10.946], [5.668, 5.632, 10.946], [2.267, 11.264, 10.946], [5.668, 9.386, 10.946], [2.267, 0.0, 10.946], [5.668, 13.141, 10.946], [3.401, 1.877, 10.216], [0.0, 0.0, 10.216], [3.401, 5.632, 10.216], [0.0, 3.754, 10.216], [3.401, 9.386, 10.216], [0.0, 7.509, 10.216], [3.401, 13.141, 10.216], [0.0, 11.264, 10.216], [5.668, 13.141, 8.608], [2.267, 11.264, 8.608], [5.668, 1.877, 8.608], [2.267, 0.0, 8.608], [5.668, 5.632, 8.608], [2.267, 3.754, 8.608], [5.668, 9.386, 8.608], [2.267, 7.509, 8.608], [3.401, 1.877, 7.913], [0.0, 0.0, 7.913], [3.401, 5.632, 7.913], [0.0, 3.754, 7.913], [3.401, 9.386, 7.913], [0.0, 7.509, 7.913], [3.401, 13.141, 7.913], [0.0, 11.264, 7.913], [4.535, 0.0, 7.216], [1.134, 13.141, 7.216], [4.535, 3.754, 7.216], [1.134, 1.877, 7.216], [4.535, 7.509, 7.216], [1.134, 5.632, 7.216], [4.535, 11.264, 7.216], [1.134, 9.386, 7.216]]}}, {"contact_thickness": "12 planes", "contact_strains": [0.0332, -0.0122], "area_A2": 102.15, "weight": 0.5, "values": {"electron_barrier_eV": 0.281, "hole_barrier_eV": 0.834, "work_function_of_slab_underside_eV": 4.746, "vacuum_level_change_on_adding_sheet_eV": 0.306, "rigid_work_of_separation_J_per_m2": 1.541, "spacing_between_outer_planes_A": 2.269}, "largest_force_eV_per_A": 0.005, "structure_from_learned_potential": {"cell_A": [[6.802, 0.0, 0.0], [0.0, 15.018, 0.0], [0.0, 0.0, 33.153]], "symbols": ["Ti", "Ti", "S", "S", "S", "S", "S", "S", "Ti", "Ti", "S", "S", "S", "S", "S", "S", "Ti", "Ti", "S", "S", "S", "S", "S", "S", "Ti", "Ti", "S", "S", "S", "S", "S", "S", "Ti", "Ti", "S", "S", "S", "S", "S", "S", "Ti", "Ti", "S", "S", "S", "S", "S", "S", "Si", "Si", "Si", "Si", "Si", "Si", "Si", "Si", "Ni", "Ni", "Ni", "Ni", "Ni", "Ni", "Ni", "Ni", "Si", "Si", "Si", "Si", "Si", "Si", "Si", "Si", "Si", "Si", "Si", "Si", "Si", "Si", "Si", "Si", "Ni", "Ni", "Ni", "Ni", "Ni", "Ni", "Ni", "Ni", "Si", "Si", "Si", "Si", "Si", "Si", "Si", "Si", "Si", "Si", "Si", "Si", "Si", "Si", "Si", "Si", "Ni", "Ni", "Ni", "Ni", "Ni", "Ni", "Ni", "Ni", "Si", "Si", "Si", "Si", "Si", "Si", "Si", "Si", "Si", "Si", "Si", "Si", "Si", "Si", "Si", "Si", "Ni", "Ni", "Ni", "Ni", "Ni", "Ni", "Ni", "Ni", "Si", "Si", "Si", "Si", "Si", "Si", "Si", "Si"], "positions_A": [[2.885, 10.941, 24.568], [4.582, 13.443, 21.887], [3.205, 12.629, 19.84], [4.589, 11.927, 26.058], [2.74, 14.495, 20.615], [4.567, 14.943, 26.153], [2.897, 13.412, 23.702], [4.558, 10.961, 22.73], [2.861, 15.928, 24.651], [4.482, 18.408, 22.088], [2.857, 17.415, 20.312], [4.558, 16.982, 26.121], [3.05, 19.442, 20.464], [4.574, 19.941, 26.032], [2.803, 18.404, 23.735], [4.579, 15.937, 22.854], [2.881, 20.954, 24.527], [4.566, 23.461, 21.892], [2.878, 22.402, 20.478], [4.571, 21.976, 26.02], [2.968, 24.422, 20.101], [4.592, 24.91, 26.02], [2.881, 23.491, 23.628], [4.616, 20.926, 22.74], [6.28, 10.933, 24.533], [7.878, 13.478, 22.097], [6.457, 12.446, 20.461], [7.97, 11.942, 26.04], [6.254, 14.472, 20.325], [7.962, 14.906, 26.122], [6.204, 13.483, 23.742], [8.016, 10.966, 22.747], [6.263, 15.962, 24.652], [7.984, 18.448, 21.883], [6.146, 17.393, 20.609], [7.965, 16.944, 26.153], [6.596, 19.268, 19.845], [7.995, 19.954, 26.049], [6.298, 18.477, 23.697], [7.98, 15.955, 22.853], [6.288, 20.948, 24.563], [7.969, 23.455, 21.888], [6.381, 22.496, 20.095], [7.992, 21.988, 26.018], [6.27, 24.513, 20.481], [7.974, 24.924, 26.024], [6.283, 23.416, 23.627], [7.96, 20.935, 22.726], [3.364, 1.901, 17.765], [-0.037, -0.02, 17.764], [3.375, 5.62, 17.704], [-0.004, 3.782, 17.674], [3.371, 9.386, 17.74], [-0.029, 7.512, 17.738], [3.397, 13.116, 17.673], [-0.026, 11.283, 17.706], [1.134, 5.662, 16.935], [4.529, 3.739, 16.925], [1.126, 9.38, 16.951], [4.527, 7.519, 16.95], [1.129, 13.158, 16.925], [4.537, 11.234, 16.936], [1.101, 1.883, 16.968], [4.501, 15.015, 16.969], [2.294, 3.761, 16.267], [5.671, 1.85, 16.265], [2.307, 7.512, 16.253], [5.673, 5.639, 16.273], [2.273, 11.26, 16.273], [5.708, 9.387, 16.253], [2.269, 0.032, 16.264], [5.696, 13.14, 16.267], [4.535, 0.0, 14.663], [1.134, 13.141, 14.663], [4.535, 3.754, 14.663], [1.134, 1.877, 14.663], [4.535, 7.509, 14.663], [1.134, 5.632, 14.663], [4.535, 11.264, 14.663], [1.134, 9.386, 14.663], [2.267, 3.754, 13.889], [5.668, 1.877, 13.889], [2.267, 7.509, 13.889], [5.668, 5.632, 13.889], [2.267, 11.264, 13.889], [5.668, 9.386, 13.889], [2.267, 0.0, 13.889], [5.668, 13.141, 13.889], [3.401, 1.877, 13.149], [0.0, 0.0, 13.149], [3.401, 5.632, 13.149], [0.0, 3.754, 13.149], [3.401, 9.386, 13.149], [0.0, 7.509, 13.149], [3.401, 13.141, 13.149], [0.0, 11.264, 13.149], [5.668, 13.141, 11.568], [2.267, 11.264, 11.568], [5.668, 1.877, 11.568], [2.267, 0.0, 11.568], [5.668, 5.632, 11.568], [2.267, 3.754, 11.568], [5.668, 9.386, 11.568], [2.267, 7.509, 11.568], [3.401, 1.877, 10.83], [0.0, 0.0, 10.83], [3.401, 5.632, 10.83], [0.0, 3.754, 10.83], [3.401, 9.386, 10.83], [0.0, 7.509, 10.83], [3.401, 13.141, 10.83], [0.0, 11.264, 10.83], [4.535, 0.0, 10.043], [1.134, 13.141, 10.043], [4.535, 3.754, 10.043], [1.134, 1.877, 10.043], [4.535, 7.509, 10.043], [1.134, 5.632, 10.043], [4.535, 11.264, 10.043], [1.134, 9.386, 10.043], [0.0, 11.264, 8.456], [3.401, 9.386, 8.456], [0.0, 0.0, 8.456], [3.401, 13.141, 8.456], [0.0, 3.754, 8.456], [3.401, 1.877, 8.456], [0.0, 7.509, 8.456], [3.401, 5.632, 8.456], [4.535, 0.0, 7.751], [1.134, 13.141, 7.751], [4.535, 3.754, 7.751], [1.134, 1.877, 7.751], [4.535, 7.509, 7.751], [1.134, 5.632, 7.751], [4.535, 11.264, 7.751], [1.134, 9.386, 7.751], [5.668, 13.141, 7.0], [2.267, 11.264, 7.0], [5.668, 1.877, 7.0], [2.267, 0.0, 7.0], [5.668, 5.632, 7.0], [2.267, 3.754, 7.0], [5.668, 9.386, 7.0], [2.267, 7.509, 7.0]]}, "structure_after_dft": {"cell_A": [[6.802, 0.0, 0.0], [0.0, 15.018, 0.0], [0.0, 0.0, 33.153]], "symbols": ["Ti", "Ti", "S", "S", "S", "S", "S", "S", "Ti", "Ti", "S", "S", "S", "S", "S", "S", "Ti", "Ti", "S", "S", "S", "S", "S", "S", "Ti", "Ti", "S", "S", "S", "S", "S", "S", "Ti", "Ti", "S", "S", "S", "S", "S", "S", "Ti", "Ti", "S", "S", "S", "S", "S", "S", "Si", "Si", "Si", "Si", "Si", "Si", "Si", "Si", "Ni", "Ni", "Ni", "Ni", "Ni", "Ni", "Ni", "Ni", "Si", "Si", "Si", "Si", "Si", "Si", "Si", "Si", "Si", "Si", "Si", "Si", "Si", "Si", "Si", "Si", "Ni", "Ni", "Ni", "Ni", "Ni", "Ni", "Ni", "Ni", "Si", "Si", "Si", "Si", "Si", "Si", "Si", "Si", "Si", "Si", "Si", "Si", "Si", "Si", "Si", "Si", "Ni", "Ni", "Ni", "Ni", "Ni", "Ni", "Ni", "Ni", "Si", "Si", "Si", "Si", "Si", "Si", "Si", "Si", "Si", "Si", "Si", "Si", "Si", "Si", "Si", "Si", "Ni", "Ni", "Ni", "Ni", "Ni", "Ni", "Ni", "Ni", "Si", "Si", "Si", "Si", "Si", "Si", "Si", "Si"], "positions_A": [[3.11, 10.975, 24.276], [4.787, 13.541, 21.471], [3.14, 12.327, 20.028], [4.821, 12.014, 25.741], [3.086, 14.854, 20.158], [4.806, 14.948, 25.759], [3.116, 13.48, 23.287], [4.789, 10.964, 22.497], [3.106, 15.964, 24.266], [4.829, 18.381, 21.493], [3.126, 17.031, 20.134], [4.806, 16.988, 25.75], [3.154, 19.679, 20.103], [4.803, 19.916, 25.738], [3.105, 18.447, 23.265], [4.806, 15.961, 22.511], [3.109, 20.954, 24.238], [4.787, 23.464, 21.674], [3.086, 22.417, 20.258], [4.798, 21.952, 25.773], [3.129, 24.519, 20.103], [4.818, 24.995, 25.772], [3.099, 23.493, 23.422], [4.832, 20.967, 22.498], [6.509, 10.976, 24.238], [8.229, 13.548, 21.493], [6.554, 12.25, 20.103], [8.204, 12.015, 25.738], [6.526, 14.897, 20.134], [8.207, 14.942, 25.751], [6.506, 13.483, 23.266], [8.232, 10.963, 22.498], [6.508, 15.966, 24.266], [8.188, 18.388, 21.471], [6.488, 17.075, 20.157], [8.207, 16.982, 25.758], [6.542, 19.601, 20.027], [8.222, 19.917, 25.741], [6.517, 18.45, 23.287], [8.207, 15.968, 22.511], [6.512, 20.956, 24.276], [8.188, 23.484, 21.673], [6.53, 22.429, 20.103], [8.22, 21.954, 25.771], [6.488, 24.531, 20.257], [8.198, 24.996, 25.773], [6.5, 23.455, 23.422], [8.19, 20.966, 22.497], [3.323, 1.903, 17.829], [-0.078, -0.021, 17.829], [3.292, 5.522, 17.927], [-0.11, 3.794, 17.898], [3.333, 9.407, 17.794], [-0.068, 7.493, 17.794], [3.292, 13.106, 17.897], [-0.109, 11.377, 17.927], [1.088, 5.643, 17.031], [4.487, 3.727, 17.016], [1.062, 9.424, 17.069], [4.463, 7.476, 17.069], [1.086, 13.173, 17.016], [4.49, 11.257, 17.03], [1.067, 1.9, 17.056], [4.468, 15.001, 17.056], [2.246, 3.762, 16.428], [5.65, 1.862, 16.432], [2.244, 7.514, 16.436], [5.648, 5.609, 16.432], [2.247, 11.29, 16.432], [5.646, 9.384, 16.436], [2.249, 0.02, 16.432], [5.647, 13.137, 16.428], [4.535, 0.0, 14.8], [1.134, 13.141, 14.8], [4.535, 3.754, 14.8], [1.134, 1.877, 14.8], [4.535, 7.509, 14.8], [1.134, 5.632, 14.8], [4.535, 11.264, 14.8], [1.134, 9.386, 14.8], [2.267, 3.754, 14.021], [5.668, 1.877, 14.021], [2.267, 7.509, 14.021], [5.668, 5.632, 14.021], [2.267, 11.264, 14.021], [5.668, 9.386, 14.021], [2.267, 0.0, 14.021], [5.668, 13.141, 14.021], [3.401, 1.877, 13.301], [0.0, 0.0, 13.301], [3.401, 5.632, 13.301], [0.0, 3.754, 13.301], [3.401, 9.386, 13.301], [0.0, 7.509, 13.301], [3.401, 13.141, 13.301], [0.0, 11.264, 13.301], [5.668, 13.141, 11.721], [2.267, 11.264, 11.721], [5.668, 1.877, 11.721], [2.267, 0.0, 11.721], [5.668, 5.632, 11.721], [2.267, 3.754, 11.721], [5.668, 9.386, 11.721], [2.267, 7.509, 11.721], [3.401, 1.877, 10.963], [0.0, 0.0, 10.963], [3.401, 5.632, 10.963], [0.0, 3.754, 10.963], [3.401, 9.386, 10.963], [0.0, 7.509, 10.963], [3.401, 13.141, 10.963], [0.0, 11.264, 10.963], [4.535, 0.0, 10.214], [1.134, 13.141, 10.214], [4.535, 3.754, 10.214], [1.134, 1.877, 10.214], [4.535, 7.509, 10.214], [1.134, 5.632, 10.214], [4.535, 11.264, 10.214], [1.134, 9.386, 10.214], [0.0, 11.264, 8.606], [3.401, 9.386, 8.606], [0.0, 0.0, 8.606], [3.401, 13.141, 8.606], [0.0, 3.754, 8.606], [3.401, 1.877, 8.606], [0.0, 7.509, 8.606], [3.401, 5.632, 8.606], [4.535, 0.0, 7.932], [1.134, 13.141, 7.932], [4.535, 3.754, 7.932], [1.134, 1.877, 7.932], [4.535, 7.509, 7.932], [1.134, 5.632, 7.932], [4.535, 11.264, 7.932], [1.134, 9.386, 7.932], [5.668, 13.141, 7.238], [2.267, 11.264, 7.238], [5.668, 1.877, 7.238], [2.267, 0.0, 7.238], [5.668, 5.632, 7.238], [2.267, 3.754, 7.238], [5.668, 9.386, 7.238], [2.267, 7.509, 7.238]]}}], "notes_on_the_results": {"notes": ["in the slab's own method the sheet's conduction edge lies at −0.07 eV from the Fermi level, so with 0.1 eV of smearing electrons enter that band and hold the Fermi level there; the electron barrier uses HSE06's edge with its spin–orbit shift, which lies at +0.37 eV from that one", "a bond in the sheet has changed by over 10%, so the barriers only say where the free sheet's edges would lie"]}, "run_times": ["starting structure from the learned potential PET-MAD, 2 runs (120 to 144 atoms): 121 to 128 s each on 16 vCPUs (AMD EPYC).", "r²SCAN+rVV10 relaxation in our DFT code, 4 runs (120 to 144 atoms): 235 to 2,340 s each on 60 vCPUs (AMD EPYC, Intel Xeon).", "r²SCAN+rVV10 single point in our DFT code, 2 runs (120 to 144 atoms): 139 to 229 s each on 60 vCPUs (AMD EPYC).", "r²SCAN+rVV10 single points on the whole and its two parts in our DFT code, 2 runs (120 to 144 atoms): 191 to 212 s each on 60 vCPUs (AMD EPYC).", "single point in r²SCAN+rVV10, in our DFT code, 2 runs (72 to 96 atoms): 61 to 182 s each on 16 vCPUs (AMD EPYC, Intel Xeon)."]}